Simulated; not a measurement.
{"formula": "Ca4Ir8As7", "space_group": "P2_1/m", "property": "surface energy and work function", "of": {"face": "(0 0 1)", "terminations": ["half a plane of Ca, with Ir at 0.86 Å beneath it as cut", "half a plane of Ca, with Ir at 0.91 Å beneath it as cut"]}, "method": {"name": "r²SCAN on a slab", "program": "dft", "known_error": "In our r²SCAN tests, work functions were 0.2 eV too low on average and up to 0.7 (37 faces of 16 crystals), and five elements' mean surface energies within 21% of measurement; compounds' are untested."}, "notes": ["The surface stress is rough: in our test on one face of a metal, it went from 0.8 to 1.9 N/m with the mesh and the thickness.", "The cut leaves half of one plane on each side, and a face that ends in a whole plane can have very different values.", "The slab's two sides differ, so its energy and stress are their means, and any pair of numbers is in the order of the terminations.", "The slab is bare and stoichiometric. A learned potential (PET-OMat) chose its cut and starting positions, from which r²SCAN relaxed it, with its middle held. A reconstruction may have been missed, and no other thickness was tried.", "The values leave out spin–orbit coupling."], "structure": {"cell": {"a": 12.969, "b": 4.08, "c": 13.518, "beta": 98.28}, "sites": [["Ca", "2e", 0.0146, 0.25, 0.2094], ["Ca", "2e", 0.601, 0.25, 0.7029], ["Ca", "2e", 0.7139, 0.25, 0.0665], ["Ca", "2e", 0.7884, 0.25, 0.394], ["Ir", "2e", 0.0551, 0.25, 0.4521], ["Ir", "2e", 0.1646, 0.25, 0.7707], ["Ir", "2e", 0.2214, 0.25, 0.0997], ["Ir", "2e", 0.421, 0.25, 0.5019], ["Ir", "2e", 0.4854, 0.25, 0.9272], ["Ir", "2e", 0.5545, 0.25, 0.2198], ["Ir", "2e", 0.8417, 0.25, 0.639], ["Ir", "2e", 0.9246, 0.25, 0.9724], ["As", "2e", 0.0304, 0.25, 0.6282], ["As", "2e", 0.1089, 0.25, 0.9345], ["As", "2e", 0.2443, 0.25, 0.4202], ["As", "2e", 0.3477, 0.25, 0.7799], ["As", "2e", 0.4041, 0.25, 0.0851], ["As", "2e", 0.5599, 0.25, 0.3987], ["As", "2e", 0.809, 0.25, 0.8106]], "relaxed_in": "r²SCAN", "starting_structure": "a measured one from the Crystallography Open Database", "slab": {"atoms": 76, "thickness_A": 13.4, "surface_cell": {"a": 8.16, "b": 12.97, "gamma": 90.0}}}, "values": {"mean_surface_energy_J_per_m2": 1.02, "work_function_eV": [3.35, 3.5], "mean_tensile_surface_stress_averaged_over_directions_N_per_m": 0.6, "outer_atoms_move_out_from_slab_middle_A": [{"Ca": -0.44}, {"Ca": -0.52}]}, "ground_state": {"method": "r²SCAN", "program": "dft", "energy_above_hull_meV_per_atom": 0, "magnetic_order": "none"}, "notes_on_the_results": {"notes": ["The cut breaks 12.3 Ca–As (2.88 to 3.45 Å) and 5.7 Ir–As (2.40 to 2.42 Å) bonds per nm², besides 2.8 Ca–As (3.53 to 3.59 Å) contacts, for the two new faces together.", "Another cut of this face gives 1.02 J/m², as the mean of its two sides."]}, "run_times": {"this_property": ["The learned potential PET-OMat, first guess at the structure, which DFT may not use (38 atoms): 16 s on 4 vCPUs (AMD EPYC).", "The learned potential PET-OMat, screening and relaxations of candidate slabs, 4 runs: from 1.9 min (at most 112 atoms, 1 face) to 5.8 min (at most 112 atoms, 8 faces) on 16 vCPUs (AMD EPYC), summing to 15 min.", "r²SCAN relaxation in a fixed cell, 7 runs (cell with vacuum): from 57 s (38 atoms, 27 k-points, 5 steps) to 9.0 min (76 atoms, 27 k-points, 7 steps) on 16 vCPUs, summing to 32 min.", "r²SCAN single point, 12 runs: from 70 s (38 atoms, 56 k-points, cell with vacuum) to 5.7 min (76 atoms, 56 k-points, cell with vacuum) on 16 vCPUs, summing to 32 min.", "Together these used 21 vCPU-hours.", "These runs were for 7 cuts of its faces together."]}}